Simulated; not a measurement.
{"material": "amorphous SiO₂/largely crystalline HfO₂ with an oxide layer of 75% Th and 25% B", "family": "dipole layers between amorphous silica and largely crystalline hafnia", "design": {"dopant": "B", "codopant": "Th", "share": 75}, "added_cations_1e14_per_cm2": {"B": 1.81, "Th": 5.44}, "method": "Learned potentials made this structure. NEP89 quenched the two films, and PET-MAD relaxed them, and then, with every mass set to 25 u, melted the middle of the stack at 5000 K, held it at 3200 K for 4.5 ps, cooled it to 1400 K in 9 ps and then to 100 K, and relaxed it. r²SCAN at 500 eV (PAW, Γ point, dipole correction) then relaxed it for up to 12 steps, towards 0.12 eV/Å. Atoms tagged 0 stayed where the potentials put them, and those tagged 2 moved as one body. The undoped stacks' and crystalline oxides' values were calculated beforehand in the DFT code, with the same PAW files. A threshold shift is the vacuum step of a blank, which is the same stack with a layer of HfO₂, less this stack's.", "check_against_measurements": "This method missed its check: for six elements, differences between mean shifts were 0.32 V off, where 0.25 was allowed and predicting no change gives 0.44. That supports a large change's direction, and not its size. The other quantities are unchecked. No measured shift was compared for B. No measured shift was compared for Th.", "limits": "There is no silicon channel, gate metal or fixed charge, and the layer was put at the interface by hand. The potentials have no explicit long-range electrostatics. PET-MAD's energies favour large dipoles more than r²SCAN's do, so it probably exaggerates differences between layers. The slab's free faces can set its gap. The melt's height is fixed by an assumed volume for each oxide, which the added thickness mostly repeats.", "note": "This is one small glass. Its step scatters from glass to glass by 0.6 to 1.2 V, depending on the layer, so only the mean of many is a prediction. A state's shares are as the DFT code divides it among the atoms, and another division would give other shares.", "zero_of_the_shifts": "The blank only adds HfO₂ to HfO₂, which should shift nothing, yet its vacuum step lies 0.26 ± 0.05 V from that of the stack with no layer, for an unknown cause. So the zero of these shifts is unsure by about that much, and those from the blank were mostly more negative than the measured ones.", "threshold_shift_of_all_cells_V": {"mean": -0.376, "standard_error": 0.064, "cells": 128, "mean_from_the_stack_with_no_layer": -0.111}, "r2SCAN": {"vacuum_step_hafnia_less_silica_eV": -1.776, "slab_gap_eV": 4.043, "highest_filled_state_shares": {"O": 0.93, "Si": 0.0, "Hf": 0.06, "Th": 0.01, "B": 0.0}, "lowest_empty_state_shares": {"O": 0.4, "Si": 0.0, "Hf": 0.51, "Th": 0.09, "B": 0.0}, "threshold_shift_V": -0.168, "largest_force_left_eV_per_angstrom": 0.053, "dopants": {"B": {"effective_coordination_number": 2.94, "oxygen_bond_angstrom": 1.372, "share_of_its_oxygens_on_Si": 0.33, "share_of_its_oxygens_on_Hf": 0.33}, "Th": {"effective_coordination_number": 5.97, "oxygen_bond_angstrom": 2.35, "share_of_its_oxygens_on_Si": 0.35, "share_of_its_oxygens_on_Hf": 0.68}}, "Si_O_Si_bridges": 41, "oxygens_on_one_Si": 14, "O_O_bonds": 0}, "structure_from_the_learned_potentials": {"cell_angstrom": [10.5, 10.5, 30.0], "elements": "O O O O O Si Si O Si Si Si Si O O O O O O Si O O O Si O Si Si O Si Si O O O O O O Si O O O O Si O O O O Si Si Si O O O Si Si Si O O O O O O O Si O O O Si O O Si Si O O Hf Hf O Hf Hf O Hf O O O O O Hf O O O O Hf O O Hf Hf Hf Hf Hf O Hf O O Hf Hf O O O O O O O O Hf O O Hf O Hf O O O O O Hf O O Hf O O O O O Hf O O O O Hf O Hf O O O Hf O Th O O B O O O Th O O O O Th Th Th O Th O B O O O O", "tags": "11100010101011010011110001001100010111001110101101010011110111000111000021212112221112111112212111112221211122222222222121111112212221112112122211111111111111111111111", "positions_angstrom": [[7.77, 0.581, 10.496], [1.208, 8.001, 9.831], [1.168, 4.82, 15.732], [3.056, 2.138, 5.596], [9.836, 2.84, 7.888], [6.588, 8.017, 8.845], [9.88, 1.189, 13.891], [6.633, 6.939, 7.641], [2.786, 8.256, 9.631], [5.746, 5.693, 7.153], [6.02, 3.547, 11.662], [9.728, 3.36, 6.334], [9.369, 9.226, 10.794], [4.538, 5.56, 18.376], [7.892, 8.933, 8.691], [8.789, 8.777, 14.781], [4.562, 0.267, 6.763], [6.863, 2.815, 7.829], [6.493, 6.713, 11.724], [2.35, 1.081, 11.935], [7.415, 2.739, 11.918], [6.373, 7.298, 10.24], [1.737, 2.535, 6.429], [1.404, 1.349, 7.506], [3.181, 6.99, 7.009], [0.72, 6.491, 10.161], [0.522, 5.616, 8.838], [4.098, 9.515, 7.63], [9.281, 7.881, 11.694], [8.385, 0.735, 13.296], [2.936, 9.624, 8.781], [5.341, 8.984, 8.519], [10.031, 4.957, 6.459], [6.068, 0.472, 12.613], [1.696, 6.51, 6.608], [1.113, 1.976, 11.456], [3.551, 8.341, 11.046], [2.634, 4.517, 13.508], [3.284, 7.019, 8.643], [5.412, 4.876, 8.514], [3.916, 8.099, 12.595], [0.5, 1.557, 10.021], [6.439, 5.116, 11.676], [1.871, 3.975, 7.198], [4.944, 3.111, 12.753], [6.883, 3.196, 6.234], [1.493, 4.796, 12.364], [4.306, 4.243, 17.405], [3.531, 8.483, 6.507], [3.807, 4.716, 15.954], [0.426, 2.668, 5.474], [2.489, 4.198, 15.104], [5.512, 3.273, 8.629], [0.095, 1.511, 8.461], [9.751, 6.624, 10.82], [7.837, 7.438, 12.323], [1.792, 5.962, 11.254], [0.128, 5.147, 13.123], [6.562, 4.777, 6.104], [2.824, 7.42, 13.565], [4.194, 9.456, 13.5], [8.659, 10.064, 9.567], [9.449, 0.382, 8.363], [4.343, 6.039, 6.429], [8.344, 2.953, 5.626], [7.412, 1.134, 11.992], [5.504, 2.99, 10.205], [5.322, 7.283, 12.662], [0.892, 5.282, 7.299], [4.426, 1.811, 6.387], [4.299, 2.592, 7.81], [5.72, 2.302, 5.539], [7.31, 1.713, 24.096], [0.371, 2.974, 20.387], [2.057, 0.57, 24.516], [0.206, 10.091, 19.85], [3.809, 1.72, 24.096], [3.31, 3.259, 18.248], [5.805, 1.309, 17.301], [2.054, 5.823, 24.524], [0.306, 2.973, 22.517], [9.057, 8.263, 24.465], [5.765, 6.893, 20.182], [9.424, 1.604, 20.515], [6.62, 5.222, 19.329], [5.562, 0.569, 24.519], [1.74, 9.766, 18.258], [5.045, 4.491, 20.721], [7.335, 1.237, 18.659], [7.343, 1.703, 20.601], [6.553, 8.916, 18.428], [0.304, 5.498, 22.709], [3.804, 6.973, 24.094], [3.7, 2.954, 20.333], [9.057, 9.631, 22.987], [5.175, 7.688, 17.677], [7.262, 8.385, 20.216], [5.12, 1.55, 20.415], [9.949, 5.701, 19.097], [5.221, 8.564, 15.861], [9.054, 5.821, 24.526], [0.306, 1.716, 24.097], [5.558, 9.634, 22.991], [7.32, 3.49, 19.961], [5.556, 5.825, 24.523], [2.108, 1.647, 20.027], [10.409, 0.946, 18.191], [1.489, 6.373, 19.243], [7.309, 0.248, 22.698], [5.556, 3.011, 24.471], [9.058, 3.008, 24.479], [2.056, 9.637, 22.987], [2.054, 8.264, 24.459], [0.306, 8.224, 22.506], [7.307, 6.97, 24.096], [0.306, 0.251, 22.701], [9.056, 4.38, 23.004], [7.316, 2.971, 22.518], [5.553, 8.266, 24.465], [8.182, 6.547, 19.758], [3.808, 8.225, 22.507], [4.152, 0.477, 18.132], [1.241, 7.824, 17.74], [10.16, 6.545, 17.271], [1.515, 3.526, 11.359], [3.048, 8.547, 15.233], [8.247, 4.711, 17.849], [7.312, 8.22, 22.509], [3.806, 5.497, 22.71], [9.907, 1.976, 15.295], [3.81, 0.251, 22.703], [5.557, 4.385, 23.001], [2.059, 3.011, 24.471], [5.636, 9.588, 20.908], [9.65, 4.519, 20.804], [6.647, 6.259, 17.328], [0.305, 6.972, 24.093], [3.889, 8.344, 19.275], [3.858, 10.206, 20.034], [9.056, 0.564, 24.517], [8.817, 9.622, 20.818], [7.309, 5.497, 22.71], [2.054, 4.384, 23.0], [3.809, 2.973, 22.514], [10.157, 6.29, 14.965], [5.151, 0.955, 15.416], [2.036, 9.658, 20.867], [7.697, 5.517, 16.822], [7.489, 0.783, 16.215], [0.092, 10.236, 14.052], [2.593, 10.457, 15.481], [8.98, 2.358, 17.329], [0.08, 3.716, 18.529], [8.123, 5.452, 15.568], [10.491, 1.96, 12.633], [10.282, 8.373, 19.108], [3.467, 6.489, 20.444], [3.831, 1.361, 13.552], [6.683, 9.839, 14.652], [5.698, 3.351, 17.37], [2.063, 1.212, 17.194], [2.577, 2.573, 15.265], [9.862, 9.091, 14.016], [3.194, 7.552, 16.997], [10.208, 8.126, 13.029], [1.081, 8.056, 15.682], [2.162, 4.27, 20.894]]}, "structure_after_r2SCAN": {"cell_angstrom": [10.5, 10.5, 30.0], "elements": "O O O O O Si Si O Si Si Si Si O O O O O O Si O O O Si O Si Si O Si Si O O O O O O Si O O O O Si O O O O Si Si Si O O O Si Si Si O O O O O O O Si O O O Si O O Si Si O O Hf Hf O Hf Hf O Hf O O O O O Hf O O O O Hf O O Hf Hf Hf Hf Hf O Hf O O Hf Hf O O O O O O O O Hf O O Hf O Hf O O O O O Hf O O Hf O O O O O Hf O O O O Hf O Hf O O O Hf O Th O O B O O O Th O O O O Th Th Th O Th O B O O O O", "tags": "11100010101011010011110001001100010111001110101101010011110111000111000021212112221112111112212111112221211122222222222121111112212221112112122211111111111111111111111", "positions_angstrom": [[7.759, 0.573, 10.452], [1.211, 7.994, 9.856], [1.241, 4.798, 15.628], [3.056, 2.138, 5.596], [9.836, 2.84, 7.888], [6.588, 8.017, 8.845], [9.875, 1.105, 13.849], [6.633, 6.939, 7.641], [2.781, 8.251, 9.615], [5.746, 5.693, 7.153], [6.041, 3.514, 11.667], [9.728, 3.36, 6.334], [9.375, 9.228, 10.788], [4.488, 5.293, 18.24], [7.892, 8.933, 8.691], [8.779, 8.651, 14.739], [4.562, 0.267, 6.763], [6.863, 2.815, 7.829], [6.526, 6.678, 11.703], [2.362, 0.917, 11.834], [7.425, 2.69, 11.935], [6.392, 7.274, 10.229], [1.737, 2.535, 6.429], [1.404, 1.349, 7.506], [3.181, 6.99, 7.009], [0.724, 6.478, 10.16], [0.522, 5.616, 8.838], [4.098, 9.515, 7.63], [9.304, 7.879, 11.674], [8.41, 0.632, 13.211], [2.936, 9.624, 8.781], [5.341, 8.984, 8.519], [10.031, 4.957, 6.459], [6.074, 0.384, 12.545], [1.696, 6.51, 6.608], [1.154, 1.875, 11.426], [3.606, 8.288, 10.988], [2.681, 4.468, 13.413], [3.284, 7.019, 8.643], [5.412, 4.876, 8.514], [3.927, 8.02, 12.53], [0.463, 1.515, 10.018], [6.489, 5.082, 11.68], [1.871, 3.975, 7.198], [4.959, 3.061, 12.741], [6.883, 3.196, 6.234], [1.531, 4.692, 12.277], [4.297, 3.98, 17.266], [3.531, 8.483, 6.507], [3.88, 4.499, 15.808], [0.426, 2.668, 5.474], [2.509, 4.093, 14.984], [5.512, 3.273, 8.629], [0.095, 1.511, 8.461], [9.75, 6.614, 10.804], [7.854, 7.437, 12.306], [1.806, 5.885, 11.198], [0.136, 4.977, 13.008], [6.562, 4.777, 6.104], [2.821, 7.301, 13.445], [4.161, 9.376, 13.418], [8.667, 10.06, 9.552], [9.449, 0.382, 8.363], [4.343, 6.039, 6.429], [8.344, 2.953, 5.626], [7.411, 1.085, 11.956], [5.528, 2.978, 10.201], [5.361, 7.252, 12.652], [0.892, 5.282, 7.299], [4.426, 1.811, 6.387], [4.299, 2.592, 7.81], [5.72, 2.302, 5.539], [7.162, 1.4, 23.923], [0.258, 2.701, 20.212], [1.909, 0.256, 24.343], [0.091, 9.863, 19.672], [3.662, 1.407, 23.923], [3.271, 2.998, 18.071], [5.704, 1.028, 17.164], [1.906, 5.51, 24.351], [0.159, 2.66, 22.344], [8.909, 7.95, 24.292], [5.684, 6.563, 20.153], [9.304, 1.329, 20.317], [6.55, 4.942, 19.212], [5.414, 0.256, 24.346], [1.701, 9.548, 18.162], [4.929, 4.171, 20.564], [7.198, 0.891, 18.532], [7.209, 1.378, 20.456], [6.445, 8.592, 18.276], [0.157, 5.185, 22.536], [3.657, 6.66, 23.92], [3.592, 2.644, 20.175], [8.91, 9.318, 22.814], [5.089, 7.41, 17.454], [7.135, 8.085, 20.069], [5.0, 1.252, 20.275], [9.877, 5.441, 18.931], [5.146, 8.375, 15.703], [8.907, 5.508, 24.353], [0.159, 1.403, 23.924], [5.411, 9.321, 22.818], [7.212, 3.164, 19.766], [5.409, 5.512, 24.35], [1.987, 1.378, 19.83], [10.323, 0.701, 18.011], [1.398, 6.153, 19.106], [7.162, -0.065, 22.525], [5.409, 2.698, 24.298], [8.91, 2.695, 24.306], [1.908, 9.324, 22.814], [1.906, 7.951, 24.286], [0.158, 7.911, 22.333], [7.16, 6.657, 23.923], [0.158, -0.062, 22.528], [8.909, 4.067, 22.831], [7.169, 2.658, 22.344], [5.406, 7.952, 24.292], [8.104, 6.29, 19.595], [3.66, 7.912, 22.334], [4.056, 0.22, 17.968], [1.166, 7.614, 17.6], [10.09, 6.323, 17.127], [1.621, 3.406, 11.304], [2.974, 8.413, 15.116], [8.189, 4.476, 17.698], [7.164, 7.907, 22.336], [3.658, 5.184, 22.537], [9.843, 1.909, 15.246], [3.663, -0.062, 22.53], [5.409, 4.072, 22.828], [1.911, 2.697, 24.298], [5.492, 9.293, 20.737], [9.519, 4.231, 20.622], [6.564, 5.982, 17.17], [0.158, 6.659, 23.92], [3.817, 8.035, 19.089], [3.705, 9.894, 19.824], [8.908, 0.251, 24.344], [8.673, 9.353, 20.66], [7.161, 5.184, 22.536], [1.906, 4.07, 22.827], [3.661, 2.66, 22.341], [10.111, 6.117, 14.837], [5.118, 0.758, 15.272], [1.904, 9.366, 20.71], [7.637, 5.275, 16.668], [7.433, 0.558, 16.086], [0.071, 10.16, 14.097], [2.554, 10.328, 15.366], [8.808, 2.109, 17.259], [0.017, 3.461, 18.364], [8.086, 5.248, 15.42], [10.563, 1.88, 12.636], [10.173, 8.162, 18.92], [3.385, 6.202, 20.286], [3.825, 1.267, 13.461], [6.662, 9.635, 14.498], [5.678, 3.074, 17.253], [1.946, 1.036, 17.05], [2.498, 2.46, 15.12], [9.884, 8.988, 14.034], [3.103, 7.316, 16.81], [10.249, 8.08, 12.996], [0.988, 7.935, 15.553], [2.035, 3.971, 20.727]]}, "run_times": ["melt and quench of 2 cells with the learned potential PET-MAD, 64 runs (167 atoms): 2,367 to 5,486 s each on 4 vCPUs (AMD EPYC, Intel Xeon).", "r²SCAN relaxation, 128 runs (167 atoms): 151 to 1,305 s each on 16 vCPUs (AMD EPYC, Intel Xeon).", "HSE06 single point, 4 runs (167 atoms): 779 to 1,494 s each on 16 vCPUs (AMD EPYC, Intel Xeon)."]}